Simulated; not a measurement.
{"formula": "Y6PTe3S2", "space_group": "C2/m", "property": "relaxed structure and formation energy", "method": {"name": "r²SCAN+rVV10", "program": "dft"}, "notes": ["A learned potential took the relaxation's first steps, and DFT finished it. No distortion of lower symmetry was looked for, except any that an order of spins or orbitals brings, so the crystal may be unstable against one.", "The values with spin–orbit coupling rest on a further run, with no atom moved. All the others leave it out.", "The hull is built from a list of measured and predicted phases of these elements, in the same method. Most of those were relaxed by a learned potential and then loosely by DFT, which in a few left the potential's cell as it was.", "In our tests the cohesive energies of 22 transition metals missed by 0.4 eV per atom on average, and a compound carries its elements' errors in proportion.", "The states at the Fermi level are averaged over about 0.1 eV.", "A label such as Y1 counts that element's sites, in the structure's order.", "The formation energy is relative to hcp Y (ferromagnetic in r²SCAN+rVV10, unlike the real metal; the moments lower that metal by about 40 meV per Y atom), black P (measured enthalpies usually start from red P or else from white P, which lies higher), trigonal Te and orthorhombic S₈.", "Our list of phases has no other structure of this formula, so none was compared."], "values": {"formation_energy_eV_per_atom": -1.915, "energy_above_hull_meV_per_atom": 19, "cohesive_energy_eV_per_atom": 5.52, "band_gap_eV": 0.0, "states_at_fermi_level_per_eV_per_atom": 0.3, "unenhanced_sommerfeld_coefficient_mJ_per_K2_per_mol_of_atoms": 0.7, "density_g_per_cm3": 5.58, "volume_Å3_per_atom": 25.08, "magnetic_order": "none", "formation_energy_with_spin_orbit_eV_per_atom": -1.91, "band_gap_with_spin_orbit_eV": 0.0, "states_at_fermi_level_with_spin_orbit_per_eV_per_atom": 0.3, "dimensions_of_bonding": 3, "is_polar": false, "nearest_neighbours_Å": {"Y–P": 2.73, "Y–S": 2.77, "Y–Te": 3.11}, "neighbours": {"Y1": "1 P at 2.74 Å, 2 S at 2.77 Å, 3 Te (2 at 3.12 and 1 at 3.14 Å) and 3 Y (2 at 3.70 and 1 at 3.75 Å) [YPS₂Te₃ octahedron, angles 81 to 96°]", "Y2": "1 P at 2.73 Å, 2 S at 2.77 Å, 3 Te (2 at 3.11 and 1 at 3.13 Å) and 3 Y (1 at 3.69, 1 at 3.70 and 1 at 3.74 Å) [YPS₂Te₃ octahedron, angles 81 to 96°]", "P": "6 Y (4 at 2.73 and 2 at 2.74 Å)", "Te1": "6 Y (4 at 3.11 and 2 at 3.14 Å)", "Te2": "6 Y (2 at 3.11, 2 at 3.12 and 2 at 3.13 Å)", "S": "6 Y at 2.77 Å"}, "lowest_mixture_of_other_formulas": [{"formula": "Y2TeS", "space_group": "P6_3/mmc", "share_of_atoms": 0.667, "formation_energy_eV_per_atom": -1.982, "structure_is_by_analogy": true}, {"formula": "Y2PTe", "space_group": "P6_3/mmc", "share_of_atoms": 0.333, "formation_energy_eV_per_atom": -1.838, "structure_is_by_analogy": true}], "energy_above_that_mixture_meV_per_atom": 19}, "structure": {"cell": {"a": 7.06, "b": 12.226, "c": 7.359, "beta": 108.64}, "sites": [["Y", "4i", 0.2607, 0, 0.7936], ["Y", "8j", 0.2333, 0.1649, 0.2057], ["P", "2a", 0, 0, 0], ["Te", "2d", 0, 0.5, 0.5], ["Te", "4h", 0, 0.1676, 0.5], ["S", "4g", 0, 0.3336, 0]], "relaxed_in": "r²SCAN+rVV10", "before_relaxation": {"source": "a calculated one from the Alexandria database", "space_group": "C2/m", "cell": {"a": 7.095, "b": 12.286, "c": 7.413, "beta": 108.63}, "sites": [["Y", "4i", 0.261, 0, 0.7948], ["Y", "8j", 0.2332, 0.1649, 0.2049], ["P", "2a", 0, 0, 0], ["Te", "2d", 0, 0.5, 0.5], ["Te", "4h", 0, 0.1674, 0.5], ["S", "4g", 0, 0.3335, 0]]}}, "notes_on_the_results": {"notes": ["Through its 1 P, 3 Te and 2 S, each Y shares edges with 12 Y, and corners with 6 Y (Y–P/S/Te–Y 179 to 180°).", "No lower state came from starting with parallel spins."], "on_the_method": {"known_error": "On compounds with a large volume per atom in our tests, it missed measured formation enthalpies by 0.06 eV per atom and volumes by 1.7% on average. Its competing phases and elements may have used any of our builds. Put on one zero, their energies agreed within 0.13 meV per atom in nine of ten, but about one magnetic run in fifty ended in another state."}}, "run_times": {"relaxation_and_ground_state": ["The learned potential PET-MAD, first guess at the structure, which DFT may not use (12 atoms): 13 s on 4 vCPUs (AMD EPYC).", "r²SCAN+rVV10 single point (12 atoms, 32 k-points, spin-polarised): 13 s on 4 vCPUs (AMD EPYC).", "r²SCAN+rVV10 single point, 4 runs (12 atoms): from 7 s (5×5×5 k-mesh, light settings) to 13 s (288 k-points) on 16 vCPUs (AMD EPYC), summing to 42 s.", "r²SCAN+rVV10 relaxation, 2 runs (12 atoms): 15 s (135 k-points, 5 steps) and 19 s (288 k-points, 4 steps) on 16 vCPUs (AMD EPYC).", "r²SCAN+rVV10 single point with band energies (12 atoms, 160 k-points, bands at 227 k-points): 23 s on 16 vCPUs (AMD EPYC).", "r²SCAN+rVV10 single point with density of states (12 atoms, 63 k-points, 504-point k-mesh for the density of states): 12 s on 16 vCPUs (AMD EPYC).", "r²SCAN+rVV10+SOC single point with density of states (12 atoms, 63 k-points, 504-point k-mesh for the density of states): 45 s on 16 vCPUs (AMD EPYC).", "Together these used 43 vCPU-minutes."]}}